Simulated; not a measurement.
{"formula": "PtSbTe4", "space_group": "P2/m", "property": "relaxed structure and formation energy", "method": {"name": "r²SCAN+rVV10", "program": "our DFT code", "known_error": "On layered crystals in our tests, it missed measured formation enthalpies by 0.08 eV per atom and volumes by 1.9% on average. Its competing phases and elements may have used any of our builds. Put on one zero, their energies agreed within 0.13 meV per atom in nine of ten, but about one magnetic run in fifty ended in another state."}, "notes": ["A learned potential took the relaxation's first steps, and DFT finished it. No distortion of lower symmetry was looked for, except any that an order of spins or orbitals brings, so the crystal may be unstable against one.", "The values with spin–orbit coupling rest on a further run, with no atom moved. All the others leave it out. In our tests on six compounds, our DFT code and VASP differed by 0.01 eV per atom on average in the coupling's effect on the formation energy.", "The hull is built from a list of measured and predicted phases of these elements, in the same method. Most of those were relaxed by a learned potential and then loosely by DFT, which in a few left the potential's cell as it was.", "In our tests the cohesive energies of 22 transition metals missed by 0.4 eV per atom on average, and a compound carries its elements' errors in proportion.", "The states at the Fermi level are averaged over about 0.1 eV.", "A label such as Te1 counts that element's sites, in the structure's order.", "The formation energy is relative to fcc Pt, rhombohedral Sb and trigonal Te.", "Our list of phases has no other structure of this formula, so none was compared."], "structure": {"cell": {"a": 5.769, "b": 4.106, "c": 7.177, "beta": 90.77}, "sites": [["Pt", "1a", 0, 0, 0], ["Sb", "1f", 0, 0.5, 0.5], ["Te", "2m", 0.2904, 0, 0.3076], ["Te", "2n", 0.2565, 0.5, 0.8644]], "relaxed_in": "r²SCAN+rVV10", "before_relaxation": {"source": "a calculated one from the Alexandria database", "space_group": "P2/m", "cell": {"a": 5.646, "b": 4.164, "c": 7.383, "beta": 90.79}, "sites": [["Pt", "1a", 0, 0, 0], ["Sb", "1f", 0, 0.5, 0.5], ["Te", "2m", 0.2927, 0, 0.3037], ["Te", "2n", 0.2621, 0.5, 0.8641]]}}, "values": {"formation_energy_eV_per_atom": -0.207, "energy_above_hull_meV_per_atom": 59, "cohesive_energy_eV_per_atom": 3.36, "band_gap_eV": 0.0, "states_at_fermi_level_per_eV_per_atom": 0.38, "unenhanced_sommerfeld_coefficient_mJ_per_K2_per_mol_of_atoms": 0.91, "density_g_per_cm3": 8.08, "volume_Å3_per_atom": 28.33, "magnetic_order": "none", "formation_energy_with_spin_orbit_eV_per_atom": -0.194, "band_gap_with_spin_orbit_eV": 0.0, "states_at_fermi_level_with_spin_orbit_per_eV_per_atom": 0.38, "dimensions_of_bonding": 2, "is_polar": false, "nearest_neighbours_Å": {"Pt–Te": 2.72, "Sb–Te": 2.99}, "neighbours": {"Pt": "6 Te (4 at 2.72 and 2 at 2.75 Å) [PtTe₆ octahedron, angles 82 to 98°]", "Sb": "6 Te (2 at 2.99 and 4 at 3.00 Å) [SbTe₆ octahedron, angles 83 to 97°]", "Te1": "1 Pt at 2.75 Å and 2 Sb at 3.00 Å", "Te2": "2 Pt at 2.72 Å and 1 Sb at 2.99 Å"}, "lowest_mixture_of_other_formulas": [{"formula": "PtTe2", "space_group": "P-3m1", "share_of_atoms": 0.5, "formation_energy_eV_per_atom": -0.427, "structure_is_from": "the Materials Project"}, {"formula": "Sb2Te3", "space_group": "R-3m", "share_of_atoms": 0.417, "formation_energy_eV_per_atom": -0.128, "structure_is_from": "the Materials Project"}, {"formula": "Te", "share_of_atoms": 0.083}], "energy_above_that_mixture_meV_per_atom": 59}, "notes_on_the_results": {"notes": ["Through its 6 Te, Pt shares edges with 2 Pt and 4 Sb. Through its 6 Te, Sb shares edges with 4 Pt and 2 Sb.", "The strongest bonds, judged by their lengths, form layers, and the shortest contact between those is Te–Te at 3.40 Å.", "No lower state came from starting with parallel spins."]}, "run_times": {"relaxation_and_ground_state": ["The learned potential PET-MAD, first guess at the structure, which DFT may not use (6 atoms): 12 s on 4 vCPUs (AMD EPYC).", "Our DFT code, r²SCAN+rVV10 single point, 4 runs (6 atoms): from 10 s (180 k-points, light settings) to 16 s (180 k-points, spin-polarised, light settings) on 4 vCPUs (AMD EPYC), summing to 53 s.", "Our DFT code, r²SCAN+rVV10 relaxation, 2 runs (6 atoms): 14 s (224 k-points, 9 steps) and 22 s (540 k-points, 8 steps) on 16 vCPUs (AMD EPYC).", "Our DFT code, r²SCAN+rVV10 single point with band energies (6 atoms, 280 k-points, bands at 365 k-points): 10 s on 16 vCPUs (AMD EPYC).", "Our DFT code, r²SCAN+rVV10 single point with density of states (6 atoms, 120 k-points, 960-point k-mesh for the density of states): 7 s on 16 vCPUs (AMD EPYC).", "Our DFT code, r²SCAN+rVV10+SOC single point with density of states (6 atoms, 120 k-points, 960-point k-mesh for the density of states): 22 s on 16 vCPUs (AMD EPYC).", "Together these used 24 vCPU-minutes."]}}